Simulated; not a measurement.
{"formula": "Ta4C3", "space_group": "R3m", "property": "plasma frequency and Fermi velocity", "method": {"name": "r²SCAN", "program": "The DFT code and BoltzTraP2 26.3.1", "known_error": "In our tests on 28 metals, its plasma frequencies missed the measured ones by 13% in the median and were mostly too high, most of all in the magnets Fe and FeSn, at 1.7 and 2.6 times the measured."}, "notes": ["BoltzTraP2 interpolated the bands from 1909 irreducible k-points. The sums over the Fermi surface are at 300 K, without spin–orbit coupling. The plasma frequency is Drude's, unscreened. All electrons are taken to have one mean free path λ, which isn't calculated. Correlations that make electrons heavier are left out."], "caution": "The crystal's structure or ground state is in some doubt; see the notes after the results.", "values": {"plasma_frequency_eV": 2.05, "rms_fermi_velocity_1e5_m_per_s": 3.26, "resistivity_times_mean_free_path_1e-16_ohm_m2": 41.2, "lowest_plasma_frequency_eV": 1.79, "highest_plasma_frequency_eV": 2.16, "resistivity_times_mean_free_path_along_best_axis_1e-16_ohm_m2": 35.6, "resistivity_times_mean_free_path_along_worst_axis_1e-16_ohm_m2": 60.0}, "structure": {"cell": {"a": 3.119, "c": 30.643}, "sites": [["Ta", "3a", 0, 0, 0], ["Ta", "3a", 0, 0, 0.1637], ["Ta", "3a", 0, 0, 0.4147], ["Ta", "3a", 0, 0, 0.5847], ["C", "3a", 0, 0, 0.2926], ["C", "3a", 0, 0, 0.786], ["C", "3a", 0, 0, 0.875]], "relaxed_in": "r²SCAN", "starting_structure": "a calculated one from the Materials Project"}, "ground_state": {"method": "r²SCAN", "program": "dft", "energy_above_hull_meV_per_atom": 59, "magnetic_order": "none"}, "notes_on_the_results": {"notes": ["The plasma frequency is 2.16 eV in the ab plane and 1.79 along c, with a root mean square of 2.05. On their own k-mesh, these sums have 0.19 states per eV and atom at the Fermi level.", "The resistivity times λ is 35.6 × 10⁻¹⁶ Ω m² in the ab plane and 60.0 along c, with a harmonic mean of 41.2.", "The remaining notes are on the crystal's structure and ground state.", "The crystal lies 59 meV per atom above another structure of this formula, one from our own calculations in space group R-3m."]}, "run_times": {"this_property": ["r²SCAN single point with band energies, 2 runs (7 atoms, 675 k-points): 16 s (bands at 111 k-points) and 32 s (bands at 264 k-points) on 4 vCPUs (AMD EPYC).", "r²SCAN single point with band energies, 5 runs (7 atoms, 675 k-points): from 9 s (bands at 320 k-points) to 23 s (bands at 1,909 k-points) on 16 vCPUs (AMD EPYC), summing to 65 s.", "BoltzTraP2, band interpolation and Boltzmann transport, 4 runs (7 atoms): from 4 s (4 bands, 111 irreducible k-points) to 22 s (5 bands, 1,909 irreducible k-points) on 4 vCPUs (Intel Xeon), summing to 35 s.", "Together these used 23 vCPU-minutes."]}}